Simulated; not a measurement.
{"material": "amorphous Ge₃₈Se₃₄Te₂₈", "family": "selector and phase-change alloys", "design": {"base": "Te", "second": "Se", "second_percent": 34, "third": "Ge", "third_percent": 38, "fourth": null, "fourth_percent": 0}, "nominal_atomic_percent": {"Ge": 38.0, "Se": 34.0, "Te": 28.0}, "method": "One cell of this glass, which learned potentials quenched from the melt and DFT then relaxed. One cell's values scatter about the glass's. The melts were cooled under a load, which was chosen to bring six trial glasses near their measured densities. So fast a quench leaves more disorder than a real glass has, and the composition may really crystallise or unmix. VASP then calculated the cells in r²SCAN+rVV10 at one k-point, without spin. A cell counts as relaxed if no force is over 0.15 eV/Å. A learned potential proposes how the ions follow a strain or a field, and directions in which it slides are pinned. That can leave one cell's modulus a fifth too high. The moduli are Voigt's averages, an upper bound. Neighbours are counted within 0.4 Å of the sum of their covalent radii but not across four-membered rings, and their means are over the atoms. The mean bond length averages each kind of bond's median. The formation energy is from the elements' crystals and molecules, whose runs had their own cutoff and k-meshes, with no correction. The electrons' responses are plain r²SCAN's. The spectrum is of independent electrons on a finer mesh, with the empty bands raised by HSE06's shift. Tauc's line is fitted where α is 100,000 to 400,000 per cm. The index is at 1550 nm, from that spectrum alone. The index leaves out the defects' absorption, below the Tauc gap or under 0.25 eV in r²SCAN. A nearly gapless cell's index can be a fifth from the others'.", "check_against_measurements": {"summary": "Against measurements on chalcogenide films and glasses, this method's mean error, and its root-mean-square error in a change, were: density 3% low and 4% (32 cases, and 1 with no value); Young's modulus 14% low and 20% (32 cases); index 7% high and 11% (18 cases); dielectric constant κ 4% high and 24% (8 cases, and 2 with no value); Tauc gap 22% low and 29% (27 cases). Over amorphous materials of all sorts, they were 1% high and 2% for 50 bond lengths, and 1% high and 13% for 53 coordination numbers. Between like materials the Tauc gap did no better than predicting no change. There were too few cases to judge dielectric constant κ. No formation energy or thermal conductivity was compared.", "properties": {"density": {"bar": "met", "least_change_taken_as_resolved": "10%"}, "Young's modulus": {"bar": "missed, with an error in a change of 20%, against a bar of 13% and 44% for predicting no change", "least_change_taken_as_resolved": "22%"}, "refractive index": {"bar": "missed, with an error in a change of 11%, against a bar of 3.5% and 22% for predicting no change", "least_change_taken_as_resolved": "13%"}, "mean bond length": {"bar": "missed, with an error in a change of 2.7% among films, against a bar of 2% and 22% for predicting no change", "least_change_taken_as_resolved": "4%"}, "mean coordination number": {"bar": "missed, with an error in a change of 13% (15% among films), against a bar of 10% and 69% for predicting no change", "least_change_taken_as_resolved": "17%"}}, "failed": {"Tauc gap, between like materials": "an error in a change of 29%, against a bar of 9% and 24% for predicting no change"}}, "atoms_in_the_cell": {"Ge": 38, "Se": 34, "Te": 28}, "density_g_per_cm3": 4.76, "youngs_modulus_gpa": 17.764, "mean_coordination": 2.72, "mean_bond_length_angstrom": 2.508, "formation_energy_ev_per_atom": -0.076, "static_dielectric_constant": 15.464, "refractive_index": 3.276, "tauc_gap_ev": 0.89, "bulk_modulus_gpa": 15.635, "shear_modulus_gpa": 6.777, "electronic_dielectric_constant": 9.371, "hse06_gap_between_levels_at_gamma_ev": 1.171, "failures": [], "structure_from_the_learned_potential": {"cubic_cell_side_angstrom": 14.643, "positions_angstrom": {"Ge": [[5.092, 13.613, 3.449], [8.732, 0.837, 6.193], [5.651, 11.101, 11.064], [7.299, 13.187, 13.595], [6.72, 0.933, 11.084], [10.372, 6.492, 1.527], [14.014, 7.706, 13.84], [1.316, 5.774, 7.92], [11.842, 3.062, 6.382], [12.998, 1.284, 0.089], [12.491, 13.602, 12.013], [7.877, 9.654, 0.465], [7.015, 2.082, 13.264], [8.182, 6.753, 9.566], [2.773, 11.058, 4.489], [9.218, 8.541, 2.254], [4.877, 2.505, 5.132], [1.187, 1.001, 11.161], [13.683, 8.679, 6.246], [10.109, 8.153, 12.587], [12.5, 14.466, 7.008], [0.116, 11.081, 2.813], [3.654, 3.133, 9.104], [6.83, 8.822, 9.301], [12.859, 8.408, 3.828], [13.039, 10.266, 11.41], [1.755, 5.005, 0.12], [8.224, 5.044, 13.641], [11.501, 1.0, 3.539], [4.549, 14.536, 10.453], [2.983, 3.392, 2.578], [9.863, 2.449, 0.991], [1.817, 12.237, 10.915], [9.045, 11.826, 8.483], [1.364, 8.37, 10.784], [5.975, 9.35, 3.256], [6.032, 3.909, 9.223], [7.254, 10.975, 6.258]], "Se": [[7.587, 2.074, 9.209], [12.176, 3.326, 0.909], [7.641, 7.75, 3.847], [11.037, 10.353, 12.689], [6.745, 5.422, 10.945], [8.781, 11.865, 0.27], [5.016, 8.847, 10.909], [2.302, 11.861, 2.275], [0.596, 13.985, 9.591], [2.852, 4.12, 7.089], [9.378, 10.071, 6.944], [7.327, 13.071, 7.44], [8.727, 4.783, 1.548], [5.297, 11.928, 13.224], [3.789, 0.877, 8.433], [4.532, 12.367, 9.427], [2.889, 1.46, 3.912], [5.577, 9.499, 0.941], [13.631, 7.912, 11.21], [11.361, 1.69, 8.217], [10.357, 7.194, 10.424], [14.633, 8.789, 2.227], [14.521, 5.331, 13.402], [1.257, 5.111, 2.447], [2.603, 6.581, 9.799], [6.677, 0.393, 0.281], [5.957, 3.981, 14.077], [8.018, 10.657, 10.433], [11.277, 6.522, 13.91], [8.315, 13.865, 11.534], [7.817, 8.339, 13.137], [9.315, 2.764, 13.095], [13.977, 4.831, 8.9], [10.909, 12.924, 9.33]], "Te": [[6.893, 0.875, 4.093], [2.612, 2.568, 0.099], [13.447, 1.543, 12.13], [1.861, 3.519, 10.92], [0.293, 11.066, 5.519], [12.148, 5.957, 3.304], [2.177, 8.746, 13.335], [12.968, 11.192, 8.962], [12.963, 12.698, 1.881], [6.107, 5.154, 6.963], [10.936, 10.179, 3.239], [5.499, 9.274, 7.133], [3.982, 12.903, 5.803], [3.711, 8.606, 4.283], [8.81, 5.63, 7.334], [3.002, 14.462, 12.6], [5.132, 4.527, 3.32], [1.217, 10.16, 8.93], [13.683, 1.759, 5.1], [10.519, 13.698, 5.207], [14.499, 11.764, 12.971], [9.864, 3.024, 4.705], [3.692, 6.465, 13.699], [7.21, 11.647, 3.736], [11.059, 14.271, 14.287], [1.029, 6.986, 5.663], [0.296, 0.069, 1.31], [12.293, 5.553, 7.135]]}}, "structure_relaxed_by_dft": {"cubic_cell_side_angstrom": 14.652, "positions_angstrom": {"Ge": [[4.63, 14.094, 3.487], [8.748, 0.818, 6.246], [5.706, 11.079, 11.048], [7.328, 13.129, 13.593], [6.636, 0.853, 11.1], [10.385, 6.485, 1.47], [14.32, 7.568, 13.974], [1.399, 5.796, 7.806], [11.869, 3.067, 6.405], [12.955, 1.344, 0.158], [12.445, 13.935, 11.879], [7.891, 9.649, 0.45], [7.012, 2.003, 13.265], [8.287, 6.712, 9.523], [2.762, 11.112, 4.529], [9.191, 8.51, 2.22], [5.051, 2.55, 5.288], [1.055, 1.4, 11.088], [13.748, 8.653, 6.301], [10.204, 8.101, 12.588], [12.302, 14.435, 7.316], [0.052, 11.165, 2.835], [3.599, 3.148, 9.008], [6.982, 8.824, 9.285], [12.788, 8.483, 3.883], [13.254, 10.172, 11.494], [1.905, 4.707, 0.14], [8.159, 5.076, 13.629], [11.58, 0.922, 3.629], [4.475, 14.446, 10.393], [3.058, 3.142, 2.601], [9.764, 2.466, 0.979], [1.008, 12.685, 10.293], [9.107, 11.974, 8.477], [1.898, 8.569, 10.917], [5.971, 9.335, 3.239], [5.983, 3.89, 9.159], [7.281, 10.995, 6.241]], "Se": [[7.52, 2.042, 9.24], [12.099, 3.323, 1.101], [7.549, 7.596, 3.695], [11.198, 10.271, 12.691], [6.724, 5.433, 10.855], [8.846, 11.829, 0.239], [5.197, 8.786, 10.974], [2.269, 11.937, 2.32], [0.007, 0.181, 9.358], [2.697, 3.925, 6.953], [9.402, 10.12, 7.026], [7.312, 13.118, 7.414], [8.694, 4.798, 1.537], [5.267, 12.013, 13.164], [3.697, 0.844, 8.411], [4.472, 12.241, 9.44], [2.905, 1.333, 4.157], [5.582, 9.558, 0.905], [14.057, 7.931, 11.345], [11.155, 1.791, 8.255], [10.454, 7.128, 10.426], [14.523, 8.895, 2.224], [0.014, 5.132, 13.482], [1.223, 4.687, 2.43], [2.885, 6.724, 9.409], [6.792, 0.32, 0.308], [5.94, 3.887, 14.072], [8.081, 10.724, 10.437], [11.255, 6.387, 13.867], [8.316, 13.833, 11.531], [7.906, 8.36, 13.101], [9.272, 2.812, 13.048], [14.064, 4.967, 8.92], [10.921, 13.078, 9.402]], "Te": [[6.925, 0.845, 4.098], [2.803, 2.232, 0.14], [13.395, 1.853, 12.256], [2.018, 3.83, 10.94], [0.264, 11.101, 5.503], [12.131, 6.024, 3.301], [2.237, 8.494, 14.354], [13.396, 11.135, 9.02], [12.893, 12.763, 1.91], [6.219, 5.099, 6.863], [10.777, 10.151, 3.393], [5.536, 9.279, 7.163], [3.993, 12.926, 5.86], [3.69, 8.637, 4.363], [8.925, 5.472, 7.329], [2.633, 14.314, 12.285], [5.137, 4.429, 3.333], [1.182, 9.798, 8.553], [13.719, 1.702, 5.233], [10.523, 13.638, 5.289], [14.505, 12.078, 12.835], [9.891, 2.998, 4.691], [3.803, 6.283, 13.928], [7.155, 11.607, 3.732], [11.01, 14.411, 14.189], [0.971, 6.906, 5.494], [0.265, 0.063, 1.295], [12.321, 5.577, 7.157]]}}, "run_times": ["melt and quench on a learned NEP in LAMMPS, and an anneal on PET-MAD-S 1.6, 6 runs (100 atoms): 947 to 1,739 s each on 4 vCPUs (AMD EPYC).", "r²SCAN+rVV10 relaxation in VASP, 6 runs (100 atoms): 485 to 1,305 s each on 16 vCPUs (AMD EPYC, Intel Xeon).", "r²SCAN response to a field in VASP, 4 runs (100 atoms): 1,260 to 3,205 s each on 16 vCPUs (AMD EPYC, Intel Xeon).", "r²SCAN+rVV10 force constants in VASP, 4 runs (100 atoms): 527 to 1,387 s each on 16 vCPUs (AMD EPYC).", "r²SCAN+rVV10 elastic constants in VASP, 6 runs (100 atoms): 683 to 1,441 s each on 16 vCPUs (AMD EPYC, Intel Xeon).", "HSE06 levels in VASP, 4 runs (100 atoms): 238 to 276 s each on 16 vCPUs (AMD EPYC).", "r²SCAN optical spectrum in VASP, 4 runs (100 atoms): 355 to 691 s each on 16 vCPUs (AMD EPYC, Intel Xeon)."]}